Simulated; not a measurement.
{"formula": "MgZrPtAu", "space_group": "F-43m", "property": "relaxed structure and formation energy", "method": {"name": "r²SCAN", "program": "dft", "known_error": "On alloys and other crystals with few anions or none in our tests, it missed measured formation enthalpies by 0.05 eV per atom and volumes by 1.5% on average. Its competing phases and elements may have used any of our builds. Put on one zero, their energies agreed within 0.13 meV per atom in nine of ten, but about one magnetic run in fifty ended in another state."}, "notes": ["A learned potential took the relaxation's first steps, and DFT finished it. No distortion of lower symmetry was looked for, except any that an order of spins or orbitals brings, so the crystal may be unstable against one.", "The values with spin–orbit coupling rest on a further run, with no atom moved. All the others leave it out.", "The hull is built from a list of measured and predicted phases of these elements, in the same method. Most of those were relaxed by a learned potential and then loosely by DFT, which in a few left the potential's cell as it was.", "In our tests the cohesive energies of 22 transition metals missed by 0.4 eV per atom on average, and a compound carries its elements' errors in proportion.", "The states at the Fermi level are averaged over about 0.1 eV.", "The formation energy is relative to hcp Mg, ω-Zr (lower in r²SCAN than its usual form), fcc Pt and fcc Au.", "Our list of phases has no other structure of this formula, so none was compared."], "values": {"formation_energy_eV_per_atom": -0.825, "energy_above_hull_meV_per_atom": 84, "cohesive_energy_eV_per_atom": 4.95, "band_gap_eV": 0.0, "states_at_fermi_level_per_eV_per_atom": 0.52, "unenhanced_sommerfeld_coefficient_mJ_per_K2_per_mol_of_atoms": 1.23, "density_g_per_cm3": 11.7, "volume_Å3_per_atom": 18.01, "magnetic_order": "none", "formation_energy_with_spin_orbit_eV_per_atom": -0.824, "band_gap_with_spin_orbit_eV": 0.0, "states_at_fermi_level_with_spin_orbit_per_eV_per_atom": 0.53, "dimensions_of_bonding": 3, "is_polar": false, "nearest_neighbours_Å": {"Mg–Au": 2.86, "Mg–Pt": 2.86, "Zr–Pt": 2.86}, "neighbours": {"Mg": "4 Pt at 2.86 Å, 4 Au at 2.86 Å and 6 Zr at 3.30 Å", "Zr": "4 Pt at 2.86 Å, 4 Au at 2.86 Å and 6 Mg at 3.30 Å", "Pt": "4 Mg at 2.86 Å, 4 Zr at 2.86 Å and 6 Au at 3.30 Å", "Au": "4 Mg at 2.86 Å, 4 Zr at 2.86 Å and 6 Pt at 3.30 Å"}, "lowest_mixture_of_other_formulas": [{"formula": "MgAu", "space_group": "Pm-3m", "share_of_atoms": 0.5, "formation_energy_eV_per_atom": -0.61, "structure_is_from": "the Materials Project"}, {"formula": "ZrPt", "space_group": "Cmcm", "share_of_atoms": 0.5, "formation_energy_eV_per_atom": -1.207, "structure_is_from": "the Materials Project"}], "energy_above_that_mixture_meV_per_atom": 84}, "structure": {"cell": {"a": 6.605}, "sites": [["Mg", "4a", 0, 0, 0], ["Zr", "4b", 0.5, 0.5, 0.5], ["Pt", "4c", 0.25, 0.25, 0.25], ["Au", "4d", 0.75, 0.75, 0.75]], "relaxed_in": "r²SCAN", "before_relaxation": {"source": "a calculated one from the Alexandria database", "space_group": "F-43m", "cell": {"a": 6.651}, "sites": [["Mg", "4a", 0, 0, 0], ["Zr", "4b", 0.5, 0.5, 0.5], ["Pt", "4c", 0.25, 0.25, 0.25], ["Au", "4d", 0.75, 0.75, 0.75]]}}, "notes_on_the_results": {"notes": ["No lower state came from starting with parallel or opposed spins."]}, "run_times": {"relaxation_and_ground_state": ["The learned potential PET-MAD, first guess at the structure, which DFT may not use (4 atoms): 11 s on 4 vCPUs (AMD EPYC).", "r²SCAN single point, 8 runs: from 6 s (4 atoms, 432 k-points, light settings) to 19 s (8 atoms, 256 k-points, spin-polarised, light settings) on 4 vCPUs (Intel Xeon), summing to 82 s.", "r²SCAN relaxation, 2 runs (4 atoms): 11 s (8×8×8 k-mesh, 3 steps) and 24 s (14×14×14 k-mesh, 4 steps) on 4 vCPUs (Intel Xeon).", "r²SCAN single point with band energies (4 atoms, 9×9×9 k-mesh, bands at 108 k-points): 14 s on 4 vCPUs (Intel Xeon).", "r²SCAN single point with density of states (4 atoms, 12×12×12 k-mesh): 19 s on 4 vCPUs (Intel Xeon).", "r²SCAN+SOC single point with density of states (4 atoms, 12×12×12 k-mesh): 23 s on 16 vCPUs (Intel Xeon).", "Together these used 17 vCPU-minutes."]}}